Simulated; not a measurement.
{"formula": "MnCuAu", "space_group": "I4mm", "property": "Mössbauer parameters", "of": {"nucleus": "197Au"}, "method": {"name": "r²SCAN", "program": "dft", "known_error": "Those of linear gold(I) were 11 to 38% too small, and those of square-planar gold(III) up to 1.9 mm/s off, most of all where the measured one is near zero. These runs use the DFT code's usual PAW data, as the ground state did."}, "notes": ["The hyperfine field rests on the calculated magnetic order, leaves out its orbital and dipolar parts, which can be as large, and isn't given as a value. It has hardly been tested at this nucleus, and may be several times off.", "Spin–orbit coupling is left out, which can move the gradients at and beside Au. In our tests it moved some heavy elements' by next to nothing, and Bi's in Bi₂Se₃ by over half.", "The gradients are those of the magnetic state, whose order, uneven filling of the orbitals or slight distortion can give a site a gradient or an asymmetry that the structure's symmetry forbids.", "The line was fitted to shifts from −1.47 to +2.45 mm/s, so one outside that range may be further off.", "The remaining notes are on the crystal's structure and ground state.", "r²SCAN can give a metal moments that are too large, or that the real one lacks, and can choose the wrong order.", "r²SCAN's large moments on Mn made several metals' volumes over 5% too large in our tests."], "structure": {"cell": {"a": 3.238, "c": 8.386}, "sites": [["Mn", "2a", 0, 0, 0], ["Cu", "2a", 0, 0, 0.3436], ["Au", "2a", 0, 0, 0.6733]], "relaxed_in": "r²SCAN", "starting_structure": "a calculated one from the Alexandria database"}, "values": {"sites": {"Au": {"isomer_shift_mm_per_s": null, "quadrupole_splitting_mm_per_s": -1.73, "Vzz_1e21_V_per_m2": -16.3, "asymmetry": 0, "Vzz_axis": "along c (along its bonds to Cu and Mn)", "contact_hyperfine_field_T": null}}}, "ground_state": {"method": "r²SCAN", "program": "dft", "energy_above_hull_meV_per_atom": 38, "magnetic_order": "ferromagnetic"}, "notes_on_the_results": {"notes": ["The parameters are for atoms at rest. Velocities are for the γ ray of 77.3 keV. The splitting has the sign of eQVzz, for the ground level's tabulated quadrupole moment Q of +547 mb (Stone, IAEA, INDC(NDS)-0833, 2021).", "At Au the isomer shift comes out as +3.26 mm/s.", "At Au the calculation gives a contact hyperfine field of −171.4 T, counted as positive along the crystal's net spin moment.", "By Löwdin's projections in the DFT code, Au's d orbitals hold 9.71 electrons, and dxy + dx²−y² − (dxz + dyz)/2 − dz² is +0.03, with z along the axis of Vzz. These counts move charge from anions to cations, so they compare only between sites with like neighbours, and to about 0.03 electron. A positive imbalance makes Vzz more positive, but uneven p orbitals, which aren't counted, often outweigh it.", "The isomer shift is against a source in Pt, from the density at the nucleus by a straight line that is fitted to the measured shifts of 12 sites. It misses those by nearly a fifth of their range, so the shift isn't given as a value."]}, "run_times": {"this_property": ["r²SCAN single point with electric field gradients (3 atoms, 23,328 k-points, spin-polarised): 55 s on 16 vCPUs (Intel Xeon).", "r²SCAN single point with electric field gradients on a coarser k-mesh as a check (3 atoms, 9,000 k-points, spin-polarised): 2.8 min on 4 vCPUs (Intel Xeon).", "r²SCAN single point (3 atoms, 5,400 k-points, spin-polarised): 95 s on 4 vCPUs (AMD EPYC).", "Together these used 32 vCPU-minutes."]}}